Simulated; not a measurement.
{"series": "A molecule breaks one of a surface atom's bonds (the proton's relay: none; the surface: Si(100)-(2×1), with one F on each dimer atom; the site: 1; the bond: to *SiF (a dimer bond); the atom's end groups: F; the atom's bonds to the solid: 3; the O atoms in its back bonds: 1)", "what_changes": "the etchant", "about": "These values are gathered from the members' own records, and the series may have further members that aren't given here. A pair of members is compared in the methods that have both. The methods disagree on it if two put it in opposite orders, each by more than any stated margin, and it's otherwise too close to tell if one is within that margin. Signs are counted likewise. A percentage is null where the mean size is within the margin. Agreement between methods doesn't show that they're right.", "quantities": [{"quantity": "the reaction energy, in eV", "methods_and_checks": [{"for": ["F₂"], "about": "Plane-wave PAW DFT on slabs in VASP 6.6.1, with no zero-point terms. A learned potential proposed the structures, r²SCAN+rVV10 converged them, and any other method is a single point on those. Where 17 saddles from the same search were set against experiments, mostly for small molecules on silicon and metals, r²SCAN+rVV10's energy from the gas was off by 0.38 eV on average (70% of their mean size), and too low in 16. Against seven measured activation energies of eliminations from silanes, halodisilanes and germanes in the gas, r²SCAN+rVV10 with zero-point terms was off by 0.18 eV on average (8%), and missed our mark on the changes between like reactions (0.28 eV off, or about 100% of their mean size). On those molecules ωB97M-V (7%) and CCSD(T) (5%) met our marks. The highest step of one atom's removal didn't predict the measured activation energies of eight whole etches of Si and SiO₂, and missed our mark. Three of those, all by halogens or their atoms, had a stage for which no path to a stable product was found, and the other five were off by 0.8 eV on average (about 80%). These checks, and any counts of repeated searches, are from calculations in our DFT code, another code. The quickest 26 of 28 steps that were searched afresh in both codes had the same sort of outcome, though in one a search found only a part of the path. Their r²SCAN+rVV10 barriers and other energies differed by a mean 0.018 eV (under 2%), and by at most 0.05 eV but for two reaction energies (0.13 and 0.28 eV), whose searches probably found different products. The other 2 weren't compared. RPBE has no dispersion term, so can put a state that dispersion binds, as it does a large adsorbed molecule, far too high. The methods' agreement is therefore also counted without it."}, {"for": ["HF"], "about": "Plane-wave PAW DFT on slabs in VASP 6.6.1, with no zero-point terms. A learned potential proposed the structures, r²SCAN+rVV10 converged them, and any other method is a single point on those. Where 17 saddles from the same search were set against experiments, mostly for small molecules on silicon and metals, r²SCAN+rVV10's energy from the gas was off by 0.38 eV on average (70% of their mean size), and too low in 16. Against seven measured activation energies of eliminations from silanes, halodisilanes and germanes in the gas, r²SCAN+rVV10 with zero-point terms was off by 0.18 eV on average (8%), and missed our mark on the changes between like reactions (0.28 eV off, or about 100% of their mean size). On those molecules ωB97M-V (7%) and CCSD(T) (5%) met our marks. The highest step of one atom's removal didn't predict the measured activation energies of eight whole etches of Si and SiO₂, and missed our mark. Three of those, all by halogens or their atoms, had a stage for which no path to a stable product was found, and the other five were off by 0.8 eV on average (about 80%). These checks, and any counts of repeated searches, are from calculations in our DFT code, another code. The quickest 26 of 28 steps that were searched afresh in both codes had the same sort of outcome, though in one a search found only a part of the path. Their r²SCAN+rVV10 barriers and other energies differed by a mean 0.018 eV (under 2%), and by at most 0.05 eV but for two reaction energies (0.13 and 0.28 eV), whose searches probably found different products. The other 2 weren't compared. RPBE has no dispersion term, so can put a state that dispersion binds, as it does a large adsorbed molecule, far too high. The methods' agreement is therefore also counted without it. A value “on a cluster” is a hybrid's on the slab, corrected to the named method on a cluster that is cut from it, and so isn't independent of that hybrid's."}], "members": [{"member": "F₂", "note": "Its own record lists a doubt.", "r²SCAN+rVV10": -8.93, "HSE06-D3(BJ)": -8.62, "rev-vdW-DF2": -8.33, "RPBE": -7.66}, {"member": "HF", "r²SCAN+rVV10": -2.04, "CCSD(T) on a cluster": -1.99, "HSE06-D3(BJ)": -1.77, "rev-vdW-DF2": -1.76, "RPBE": -1.28, "ωB97M-V on a cluster": -2.02}], "agreement": {"margin": 0.03, "all methods but RPBE and CCSD(T) on a cluster and ωB97M-V on a cluster": {"on_each_member's_sign": {"agree": 2, "disagree": 0}, "on_each_pair's_order": {"agree": 1, "disagree": 0}}, "all methods": {"on_each_member's_sign": {"agree": 2, "disagree": 0}, "on_each_pair's_order": {"agree": 1, "disagree": 0}}, "HSE06-D3(BJ) against r²SCAN+rVV10": {"on_each_member's_sign": {"agree": 2, "disagree": 0}, "on_each_pair's_order": {"agree": 1, "disagree": 0}, "mean_difference": 0.29, "mean_absolute_difference_as_percent_of_the_mean_size": 5.3, "mean_absolute_difference_in_changes_between_members_as_percent_of_their_mean_size": 0.6}, "rev-vdW-DF2 against r²SCAN+rVV10": {"on_each_member's_sign": {"agree": 2, "disagree": 0}, "on_each_pair's_order": {"agree": 1, "disagree": 0}, "mean_difference": 0.44, "mean_absolute_difference_as_percent_of_the_mean_size": 8.0, "mean_absolute_difference_in_changes_between_members_as_percent_of_their_mean_size": 4.6}, "RPBE against r²SCAN+rVV10": {"on_each_member's_sign": {"agree": 2, "disagree": 0}, "on_each_pair's_order": {"agree": 1, "disagree": 0}, "mean_difference": 1.01, "mean_absolute_difference_as_percent_of_the_mean_size": 18.5, "mean_absolute_difference_in_changes_between_members_as_percent_of_their_mean_size": 7.4}}}]}